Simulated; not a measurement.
{"series": "dissociative adsorption, as the face changes (reaction: SiH₃Cl(g) → SiH₃* + Cl*; crystal: Ge; cover of the other sites: H)", "what_changes": "the face", "about": "These values are gathered from the members' own records, and the series may have further members that aren't given here. A pair of members is compared in the methods that have both. The methods disagree on it if two put it in opposite orders, each by more than any stated margin, and it's otherwise too close to tell if one is within that margin. Signs are counted likewise. A percentage is null where the mean size is within the margin. Agreement between methods doesn't show that they're right.", "quantities": [{"quantity": "the barrier from the lowest earlier minimum on the surface to the saddle, in eV", "methods_and_checks": ["Plane-wave PAW DFT on slabs in the DFT code, with no zero-point terms. A learned potential proposed the structures, r²SCAN+rVV10 converged them, and any other method is a single point on those. This sort of step missed our check against measurements. Against 3 measured activation energies of hydrides' and HCl's sticking on Si(001) and Ge(001), with zero-point terms added and the lowest of our mechanisms for each, r²SCAN+rVV10 was off by 0.33 eV on average (98% of their mean size), and too low in each. On the same structures the error was 0.26 eV (77%) in HSE06-D3(BJ), 0.21 eV (62%) in rev-vdW-DF2, 0.19 eV (57%) in RPBE. An apparent activation energy of sticking is only a rough measure of the saddle's energy from the gas. RPBE has no dispersion term, so can put a state that dispersion binds, as it does a large adsorbed molecule, far too high. The methods' agreement is therefore also counted without it. A value “on a cluster” is a hybrid's on the slab, corrected to the named method on a cluster that is cut from it, and so isn't independent of that hybrid's."], "members": [{"member": "(001)-2×1, at the two atoms of one dimer (bare Ge and bare Ge)", "r²SCAN+rVV10": 0.36, "HSE06-D3(BJ)": 0.38, "rev-vdW-DF2": 0.46, "RPBE": 0.51, "ωB97M-V on a cluster": 0.52}, {"member": "(110), at two bonded surface atoms (bare Ge and bare Ge)", "r²SCAN+rVV10": 0.46, "CCSD(T) on a cluster": 0.59, "HSE06-D3(BJ)": 0.5, "rev-vdW-DF2": 0.57, "RPBE": 0.61, "ωB97M-V on a cluster": 0.6}], "agreement": {"margin": 0.03, "all methods but RPBE and ωB97M-V on a cluster and CCSD(T) on a cluster": {"on_each_member's_sign": {"agree": 2, "disagree": 0}, "on_each_pair's_order": {"agree": 1, "disagree": 0}}, "all methods": {"on_each_member's_sign": {"agree": 2, "disagree": 0}, "on_each_pair's_order": {"agree": 1, "disagree": 0}}, "HSE06-D3(BJ) against r²SCAN+rVV10": {"on_each_member's_sign": {"agree": 2, "disagree": 0}, "on_each_pair's_order": {"agree": 1, "disagree": 0}, "mean_difference": 0.03, "mean_absolute_difference_as_percent_of_the_mean_size": 7.3, "mean_absolute_difference_in_changes_between_members_as_percent_of_their_mean_size": 20.0}, "rev-vdW-DF2 against r²SCAN+rVV10": {"on_each_member's_sign": {"agree": 2, "disagree": 0}, "on_each_pair's_order": {"agree": 1, "disagree": 0}, "mean_difference": 0.105, "mean_absolute_difference_as_percent_of_the_mean_size": 25.6, "mean_absolute_difference_in_changes_between_members_as_percent_of_their_mean_size": 10.0}, "RPBE against r²SCAN+rVV10": {"on_each_member's_sign": {"agree": 2, "disagree": 0}, "on_each_pair's_order": {"agree": 1, "disagree": 0}, "mean_difference": 0.15, "mean_absolute_difference_as_percent_of_the_mean_size": 36.6, "mean_absolute_difference_in_changes_between_members_as_percent_of_their_mean_size": 0.0}, "ωB97M-V on a cluster against r²SCAN+rVV10": {"on_each_member's_sign": {"agree": 2, "disagree": 0}, "on_each_pair's_order": {"agree": 1, "disagree": 0}, "mean_difference": 0.15, "mean_absolute_difference_as_percent_of_the_mean_size": 36.6, "mean_absolute_difference_in_changes_between_members_as_percent_of_their_mean_size": 20.0}}}, {"quantity": "the largest rise on the whole way from the reactants to the products, any desorption included, in eV", "methods_and_checks": ["Plane-wave PAW DFT on slabs in the DFT code, with no zero-point terms. A learned potential proposed the structures, r²SCAN+rVV10 converged them, and any other method is a single point on those. This sort of step missed our check against measurements. Against 3 measured activation energies of hydrides' and HCl's sticking on Si(001) and Ge(001), with zero-point terms added and the lowest of our mechanisms for each, r²SCAN+rVV10 was off by 0.33 eV on average (98% of their mean size), and too low in each. On the same structures the error was 0.26 eV (77%) in HSE06-D3(BJ), 0.21 eV (62%) in rev-vdW-DF2, 0.19 eV (57%) in RPBE. An apparent activation energy of sticking is only a rough measure of the saddle's energy from the gas. RPBE has no dispersion term, so can put a state that dispersion binds, as it does a large adsorbed molecule, far too high. The methods' agreement is therefore also counted without it. A value “on a cluster” is a hybrid's on the slab, corrected to the named method on a cluster that is cut from it, and so isn't independent of that hybrid's."], "members": [{"member": "(001)-2×1, at the two atoms of one dimer (bare Ge and bare Ge)", "r²SCAN+rVV10": 0.36, "HSE06-D3(BJ)": 0.38, "rev-vdW-DF2": 0.46, "RPBE": 0.56, "ωB97M-V on a cluster": 0.52}, {"member": "(110), at two bonded surface atoms (bare Ge and bare Ge)", "r²SCAN+rVV10": 0.46, "CCSD(T) on a cluster": 0.59, "HSE06-D3(BJ)": 0.5, "rev-vdW-DF2": 0.57, "RPBE": 0.82, "ωB97M-V on a cluster": 0.6}], "agreement": {"margin": 0.03, "all methods but RPBE and ωB97M-V on a cluster and CCSD(T) on a cluster": {"on_each_member's_sign": {"agree": 2, "disagree": 0}, "on_each_pair's_order": {"agree": 1, "disagree": 0}}, "all methods": {"on_each_member's_sign": {"agree": 2, "disagree": 0}, "on_each_pair's_order": {"agree": 1, "disagree": 0}}, "HSE06-D3(BJ) against r²SCAN+rVV10": {"on_each_member's_sign": {"agree": 2, "disagree": 0}, "on_each_pair's_order": {"agree": 1, "disagree": 0}, "mean_difference": 0.03, "mean_absolute_difference_as_percent_of_the_mean_size": 7.3, "mean_absolute_difference_in_changes_between_members_as_percent_of_their_mean_size": 20.0}, "rev-vdW-DF2 against r²SCAN+rVV10": {"on_each_member's_sign": {"agree": 2, "disagree": 0}, "on_each_pair's_order": {"agree": 1, "disagree": 0}, "mean_difference": 0.105, "mean_absolute_difference_as_percent_of_the_mean_size": 25.6, "mean_absolute_difference_in_changes_between_members_as_percent_of_their_mean_size": 10.0}, "RPBE against r²SCAN+rVV10": {"on_each_member's_sign": {"agree": 2, "disagree": 0}, "on_each_pair's_order": {"agree": 1, "disagree": 0}, "mean_difference": 0.28, "mean_absolute_difference_as_percent_of_the_mean_size": 68.3, "mean_absolute_difference_in_changes_between_members_as_percent_of_their_mean_size": 160.0}, "ωB97M-V on a cluster against r²SCAN+rVV10": {"on_each_member's_sign": {"agree": 2, "disagree": 0}, "on_each_pair's_order": {"agree": 1, "disagree": 0}, "mean_difference": 0.15, "mean_absolute_difference_as_percent_of_the_mean_size": 36.6, "mean_absolute_difference_in_changes_between_members_as_percent_of_their_mean_size": 20.0}}}, {"quantity": "the saddle's energy from the gas, in eV", "methods_and_checks": ["Plane-wave PAW DFT on slabs in the DFT code, with no zero-point terms. A learned potential proposed the structures, r²SCAN+rVV10 converged them, and any other method is a single point on those. This sort of step missed our check against measurements. Against 3 measured activation energies of hydrides' and HCl's sticking on Si(001) and Ge(001), with zero-point terms added and the lowest of our mechanisms for each, r²SCAN+rVV10 was off by 0.33 eV on average (98% of their mean size), and too low in each. On the same structures the error was 0.26 eV (77%) in HSE06-D3(BJ), 0.21 eV (62%) in rev-vdW-DF2, 0.19 eV (57%) in RPBE. An apparent activation energy of sticking is only a rough measure of the saddle's energy from the gas. RPBE has no dispersion term, so can put a state that dispersion binds, as it does a large adsorbed molecule, far too high. The methods' agreement is therefore also counted without it. A value “on a cluster” is a hybrid's on the slab, corrected to the named method on a cluster that is cut from it, and so isn't independent of that hybrid's."], "members": [{"member": "(001)-2×1, at the two atoms of one dimer (bare Ge and bare Ge)", "r²SCAN+rVV10": -0.03, "HSE06-D3(BJ)": -0.1, "rev-vdW-DF2": 0.1, "RPBE": 0.56, "ωB97M-V on a cluster": 0.03}, {"member": "(110), at two bonded surface atoms (bare Ge and bare Ge)", "r²SCAN+rVV10": 0.09, "CCSD(T) on a cluster": 0.17, "HSE06-D3(BJ)": 0.01, "rev-vdW-DF2": 0.25, "RPBE": 0.82, "ωB97M-V on a cluster": 0.12}], "agreement": {"margin": 0.03, "all methods but RPBE and ωB97M-V on a cluster and CCSD(T) on a cluster": {"on_each_member's_sign": {"agree": 0, "disagree": 1, "too_close_to_tell": 1}, "on_each_pair's_order": {"agree": 1, "disagree": 0}}, "all methods": {"on_each_member's_sign": {"agree": 0, "disagree": 1, "too_close_to_tell": 1}, "on_each_pair's_order": {"agree": 1, "disagree": 0}}, "HSE06-D3(BJ) against r²SCAN+rVV10": {"on_each_member's_sign": {"agree": 0, "disagree": 0, "too_close_to_tell": 2}, "on_each_pair's_order": {"agree": 1, "disagree": 0}, "mean_difference": -0.075, "mean_absolute_difference_as_percent_of_the_mean_size": 125.0, "mean_absolute_difference_in_changes_between_members_as_percent_of_their_mean_size": 8.3}, "rev-vdW-DF2 against r²SCAN+rVV10": {"on_each_member's_sign": {"agree": 1, "disagree": 0, "too_close_to_tell": 1}, "on_each_pair's_order": {"agree": 1, "disagree": 0}, "mean_difference": 0.145, "mean_absolute_difference_as_percent_of_the_mean_size": 241.7, "mean_absolute_difference_in_changes_between_members_as_percent_of_their_mean_size": 25.0}, "RPBE against r²SCAN+rVV10": {"on_each_member's_sign": {"agree": 1, "disagree": 0, "too_close_to_tell": 1}, "on_each_pair's_order": {"agree": 1, "disagree": 0}, "mean_difference": 0.66, "mean_absolute_difference_as_percent_of_the_mean_size": 1100.0, "mean_absolute_difference_in_changes_between_members_as_percent_of_their_mean_size": 116.7}, "ωB97M-V on a cluster against r²SCAN+rVV10": {"on_each_member's_sign": {"agree": 1, "disagree": 0, "too_close_to_tell": 1}, "on_each_pair's_order": {"agree": 1, "disagree": 0}, "mean_difference": 0.045, "mean_absolute_difference_as_percent_of_the_mean_size": 75.0, "mean_absolute_difference_in_changes_between_members_as_percent_of_their_mean_size": 25.0}}}, {"quantity": "the adsorption energy, in eV", "methods_and_checks": ["Plane-wave PAW DFT on slabs in the DFT code, with no zero-point terms. A learned potential proposed the structures, r²SCAN+rVV10 converged them, and any other method is a single point on those. This sort of step missed our check against measurements. Against 3 measured activation energies of hydrides' and HCl's sticking on Si(001) and Ge(001), with zero-point terms added and the lowest of our mechanisms for each, r²SCAN+rVV10 was off by 0.33 eV on average (98% of their mean size), and too low in each. On the same structures the error was 0.26 eV (77%) in HSE06-D3(BJ), 0.21 eV (62%) in rev-vdW-DF2, 0.19 eV (57%) in RPBE. An apparent activation energy of sticking is only a rough measure of the saddle's energy from the gas. RPBE has no dispersion term, so can put a state that dispersion binds, as it does a large adsorbed molecule, far too high. The methods' agreement is therefore also counted without it. A value “on a cluster” is a hybrid's on the slab, corrected to the named method on a cluster that is cut from it, and so isn't independent of that hybrid's."], "members": [{"member": "(001)-2×1, at the two atoms of one dimer (bare Ge and bare Ge)", "r²SCAN+rVV10": -0.39, "HSE06-D3(BJ)": -0.48, "rev-vdW-DF2": -0.36, "RPBE": 0.04, "ωB97M-V on a cluster": -0.5}, {"member": "(110), at two bonded surface atoms (bare Ge and bare Ge)", "r²SCAN+rVV10": -0.37, "CCSD(T) on a cluster": -0.42, "HSE06-D3(BJ)": -0.49, "rev-vdW-DF2": -0.32, "RPBE": 0.2, "ωB97M-V on a cluster": -0.48}], "agreement": {"margin": 0.03, "all methods but RPBE and ωB97M-V on a cluster and CCSD(T) on a cluster": {"on_each_member's_sign": {"agree": 2, "disagree": 0}, "on_each_pair's_order": {"agree": 0, "disagree": 0, "too_close_to_tell": 1}}, "all methods": {"on_each_member's_sign": {"agree": 0, "disagree": 2}, "on_each_pair's_order": {"agree": 0, "disagree": 0, "too_close_to_tell": 1}}, "HSE06-D3(BJ) against r²SCAN+rVV10": {"on_each_member's_sign": {"agree": 2, "disagree": 0}, "on_each_pair's_order": {"agree": 0, "disagree": 0, "too_close_to_tell": 1}, "mean_difference": -0.105, "mean_absolute_difference_as_percent_of_the_mean_size": 27.6, "mean_absolute_difference_in_changes_between_members_as_percent_of_their_mean_size": null}, "rev-vdW-DF2 against r²SCAN+rVV10": {"on_each_member's_sign": {"agree": 2, "disagree": 0}, "on_each_pair's_order": {"agree": 0, "disagree": 0, "too_close_to_tell": 1}, "mean_difference": 0.04, "mean_absolute_difference_as_percent_of_the_mean_size": 10.5, "mean_absolute_difference_in_changes_between_members_as_percent_of_their_mean_size": null}, "RPBE against r²SCAN+rVV10": {"on_each_member's_sign": {"agree": 0, "disagree": 2}, "on_each_pair's_order": {"agree": 0, "disagree": 0, "too_close_to_tell": 1}, "mean_difference": 0.5, "mean_absolute_difference_as_percent_of_the_mean_size": 131.6, "mean_absolute_difference_in_changes_between_members_as_percent_of_their_mean_size": null}, "ωB97M-V on a cluster against r²SCAN+rVV10": {"on_each_member's_sign": {"agree": 2, "disagree": 0}, "on_each_pair's_order": {"agree": 0, "disagree": 0, "too_close_to_tell": 1}, "mean_difference": -0.11, "mean_absolute_difference_as_percent_of_the_mean_size": 28.9, "mean_absolute_difference_in_changes_between_members_as_percent_of_their_mean_size": null}}}, {"quantity": "the reaction energy, in eV", "methods_and_checks": ["Plane-wave PAW DFT on slabs in the DFT code, with no zero-point terms. A learned potential proposed the structures, r²SCAN+rVV10 converged them, and any other method is a single point on those. This sort of step missed our check against measurements. Against 3 measured activation energies of hydrides' and HCl's sticking on Si(001) and Ge(001), with zero-point terms added and the lowest of our mechanisms for each, r²SCAN+rVV10 was off by 0.33 eV on average (98% of their mean size), and too low in each. On the same structures the error was 0.26 eV (77%) in HSE06-D3(BJ), 0.21 eV (62%) in rev-vdW-DF2, 0.19 eV (57%) in RPBE. An apparent activation energy of sticking is only a rough measure of the saddle's energy from the gas. RPBE has no dispersion term, so can put a state that dispersion binds, as it does a large adsorbed molecule, far too high. The methods' agreement is therefore also counted without it. A value “on a cluster” is a hybrid's on the slab, corrected to the named method on a cluster that is cut from it, and so isn't independent of that hybrid's."], "members": [{"member": "(001)-2×1, at the two atoms of one dimer (bare Ge and bare Ge)", "r²SCAN+rVV10": -1.62, "HSE06-D3(BJ)": -1.75, "rev-vdW-DF2": -1.3, "RPBE": -0.87, "ωB97M-V on a cluster": -1.68}, {"member": "(110), at two bonded surface atoms (bare Ge and bare Ge)", "r²SCAN+rVV10": -1.6, "CCSD(T) on a cluster": -1.69, "HSE06-D3(BJ)": -1.78, "rev-vdW-DF2": -1.24, "RPBE": -0.61, "ωB97M-V on a cluster": -1.7}], "agreement": {"margin": 0.03, "all methods but RPBE and ωB97M-V on a cluster and CCSD(T) on a cluster": {"on_each_member's_sign": {"agree": 2, "disagree": 0}, "on_each_pair's_order": {"agree": 0, "disagree": 0, "too_close_to_tell": 1}}, "all methods": {"on_each_member's_sign": {"agree": 2, "disagree": 0}, "on_each_pair's_order": {"agree": 0, "disagree": 0, "too_close_to_tell": 1}}, "HSE06-D3(BJ) against r²SCAN+rVV10": {"on_each_member's_sign": {"agree": 2, "disagree": 0}, "on_each_pair's_order": {"agree": 0, "disagree": 0, "too_close_to_tell": 1}, "mean_difference": -0.155, "mean_absolute_difference_as_percent_of_the_mean_size": 9.6, "mean_absolute_difference_in_changes_between_members_as_percent_of_their_mean_size": null}, "rev-vdW-DF2 against r²SCAN+rVV10": {"on_each_member's_sign": {"agree": 2, "disagree": 0}, "on_each_pair's_order": {"agree": 0, "disagree": 0, "too_close_to_tell": 1}, "mean_difference": 0.34, "mean_absolute_difference_as_percent_of_the_mean_size": 21.1, "mean_absolute_difference_in_changes_between_members_as_percent_of_their_mean_size": null}, "RPBE against r²SCAN+rVV10": {"on_each_member's_sign": {"agree": 2, "disagree": 0}, "on_each_pair's_order": {"agree": 0, "disagree": 0, "too_close_to_tell": 1}, "mean_difference": 0.87, "mean_absolute_difference_as_percent_of_the_mean_size": 54.0, "mean_absolute_difference_in_changes_between_members_as_percent_of_their_mean_size": null}, "ωB97M-V on a cluster against r²SCAN+rVV10": {"on_each_member's_sign": {"agree": 2, "disagree": 0}, "on_each_pair's_order": {"agree": 0, "disagree": 0, "too_close_to_tell": 1}, "mean_difference": -0.08, "mean_absolute_difference_as_percent_of_the_mean_size": 5.0, "mean_absolute_difference_in_changes_between_members_as_percent_of_their_mean_size": null}}}]}